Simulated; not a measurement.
{"formula": "LaTa3O9", "space_group": "P2_1/m", "property": "point defect", "of": {"defect": "O vacancy", "site": ["O", "2e", 0.0785, 0.25, 0.9875]}, "method": {"name": "DD-RSH-CAM supercell at one k-point, with the atoms held where r²SCAN left them after a search in PBEsol, and corrected for its size", "program": "VASP 6.6.1, with our DFT code for the band gap and the permittivities, and pydefect 0.10.1 for the correction", "known_error": "Seven anion vacancies' levels were 0.2 eV from measured ones on average."}, "notes": ["A shallow level's depth isn't the hybrid's own, since the model takes its mass and permittivity from the study in r²SCAN.", "The remaining notes are on the crystal's structure and ground state.", "In a wide-gap oxide of Ti, V, Nb, Ta, Mo or W, the gap in r²SCAN is typically 0 to 15% below the measured edge of absorption, by our tests."], "caution": "Some of these results are doubtful; see the notes after them.", "values": {"host_band_gap_eV": 5.74, "stable_charges": [2, 1, 0], "further_charges_may_be_stable": true, "transition_levels": [{"charges": "+2/+1", "above_valence_band_eV": 5.74, "below_conduction_band_eV": 0.0, "kind": "shallow donor"}, {"charges": "+1/0", "above_valence_band_eV": 5.74, "below_conduction_band_eV": 0.0, "kind": "shallow donor"}]}, "structure": {"cell": {"a": 5.489, "b": 7.6, "c": 8.212, "beta": 92.32}, "sites": [["La", "2e", 0.0332, 0.25, 0.4348], ["Ta", "2a", 0, 0, 0], ["Ta", "4f", 0.4751, 0.0068, 0.6999], ["O", "2e", 0.0785, 0.25, 0.9875], ["O", "2e", 0.3637, 0.25, 0.6641], ["O", "2e", 0.449, 0.25, 0.3121], ["O", "4f", 0.1595, 0.5504, 0.7888], ["O", "4f", 0.27, 0.535, 0.4682], ["O", "4f", 0.3126, 0.5449, 0.1237]], "relaxed_in": "r²SCAN", "starting_structure": "a calculated one from the Alexandria database"}, "ground_state": {"method": "r²SCAN", "program": "our DFT code", "energy_above_hull_meV_per_atom": 0, "magnetic_order": "none"}, "notes_on_the_results": {"notes": ["By its imaginary polar vibration the perfect crystal would distort at 0 K, and these numbers are for the undistorted form.", "Charges from +2 to 0 were calculated, in a supercell of 104 atoms whose images lie 11.2 Å apart. There, at one mean-value k-point, away from Γ, VASP relaxed seven defect structures with PBEsol, and then, with r²SCAN, the best at each charge that the defect held. A relaxation stops, often at its first step in the second functional, once it is predicted to gain under 4 meV more in the first or 8 meV in the second, and that gain is counted. One that runs out of steps may have up to 50 meV left. The size correction (after Kumagai and Oba) uses a static permittivity taken as 30 to over 200 by axis. In our DFT code's perturbation theory with r²SCAN a polar vibration is imaginary, at 63i cm⁻¹, so the crystal has no static permittivity of its own, and that vibration is taken as real and very soft. Of three sites it is on the one that is lowest at a charge of +2, by 1.42 and 1.79 eV in PBEsol. Its other charges were started only there, and on another site its levels may differ. Of the six sites that O has, only three were calculated.", "VASP then ran DD-RSH-CAM on two of the defect's structures and on the perfect cell, with the atoms held. Those are the states that were stable in r²SCAN or might become so, and the hybrid hasn't tested any other charge. The valence-band top is the perfect cell's highest level, moved by r²SCAN's step from its k-point to the true top, and the gap of 5.7 eV is DD-RSH-CAM's by our DFT code. These values leave out spin–orbit coupling, which narrows the ground state's gap by 0.04 eV. DD-RSH-CAM's share of exact exchange falls from 100% at short range to 21% at long range, which is the inverse of the crystal's electronic permittivity, and is half way between at 0.3 Å. Where a band edge is made of d levels whose shell isn't full, DD-RSH-CAM's gap can be far too wide: by 1 to 3 eV in the monoxides from MnO to NiO (Liu et al., 2020, J. Phys.: Condens. Matter 32, 015502). In our tests it is 0.7 eV too wide in TiO₂, whose shell is empty, and in LiCoO₂, whose cobalt has no moment, it is 6.5 eV where HSE06 gives 4.2.", "As the Fermi level rises through the gap, the defect's charge goes from +2 to +1, then 0. (+2/+1) is shallow: no deeper state of its electron was found, and a hydrogen-like model with a calculated band mass of 0.82 free-electron masses binds it by under 0.01 eV. (+1/0) is shallow: no deeper state of its electron was found, and a hydrogen-like model with a calculated band mass of 0.82 free-electron masses binds it by under 0.01 eV. No negative state was found to be stable in the gap.", "Counting from the valence-band top, the study from r²SCAN's energies, in HSE06's gap of 4.7 eV, has (+2/+1) shallow, under 0.01 eV from the conduction-band bottom by a hydrogen-like model; (+1/0) shallow, under 0.01 eV from the conduction-band bottom by a hydrogen-like model.", "At a charge of +2, its 2 nearest Ta (at first 1.95 Å away) move about 0.35 Å outwards.", "In DD-RSH-CAM some of the charge is in a band at a charge of +1, so that state is left out.", "No run was made at a negative charge, since the search stops where PBEsol shows no level of the defect's own for more electrons, so such a state isn't ruled out.", "These further numbers aren't settled. A state at a charge of +1 isn't counted, since some of the charge is in a band. If it is counted, then by DD-RSH-CAM's own states, at +2 and +1, (+2/+1) lies 0.33 eV below the conduction-band bottom. The energy of so spread an electron depends on the cell. At its one k-point, the perfect crystal's lowest empty level lies 0.00 eV above the conduction-band bottom, and the electron gains up to 0.33 eV by exchange with itself."]}, "run_times": {"this_property": ["Our DFT code, r²SCAN DFPT permittivity and Born charges with their ground state (26 atoms, 24 k-points, further k-points of its own for the field's response): 41 s on 16 vCPUs (AMD EPYC).", "Our DFT code, RPA@r²SCAN dielectric matrix at one q-point with its ground state (26 atoms, 2 k-points, 1,428 empty bands, 150 eV screening cutoff): 47 s on 16 vCPUs (AMD EPYC).", "Our DFT code, DD-RSH-CAM single point (26 atoms, 16 k-points): 94 s on 16 vCPUs (AMD EPYC).", "Our DFT code, DD-RSH-CAM's screened stand-in single point with band energies (26 atoms, 16 k-points, bands at 3 k-points): 2.0 min on 16 vCPUs (AMD EPYC).", "Our DFT code, HSE06 single point with band energies (26 atoms, 16 k-points, bands at 3 k-points): 1.9 min on 16 vCPUs (AMD EPYC).", "Our DFT code, r²SCAN single point with band energies (26 atoms, 54 k-points, bands at 4 k-points): 9 s on 16 vCPUs (AMD EPYC).", "Our DFT code, r²SCAN DFPT Γ-point phonons, permittivity and Born charges with their ground state (26 atoms, 24 k-points, further k-points of its own for the field's response): 81 s on 16 vCPUs (AMD EPYC).", "pydefect, finite-size charge corrections, 11 runs: 2 to 6 s each on 4 vCPUs, summing to 36 s.", "Its runs, timed or not, include those on the perfect crystal, and the semilocal search for the defect's structures."]}}